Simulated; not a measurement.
{"formula": "Ti3FeN", "space_group": "Cmcm", "property": "plasma frequency and Fermi velocity", "method": {"name": "r²SCAN", "program": "The DFT code and BoltzTraP2 26.3.1", "known_error": "In our tests on 28 metals, its plasma frequencies missed the measured ones by 13% in the median and were mostly too high, most of all in the magnets Fe and FeSn, at 1.7 and 2.6 times the measured."}, "notes": ["BoltzTraP2 interpolated the bands from 1736 irreducible k-points. The sums over the Fermi surface are at 300 K, without spin–orbit coupling, averaged over magnetic domains. The plasma frequency is Drude's, unscreened. All electrons are taken to have one mean free path λ, which isn't calculated. Correlations that make electrons heavier are left out.", "These are the figures of the magnetic order that is given, and can change much with that order.", "The remaining notes are on the crystal's structure and ground state.", "r²SCAN can give a metal moments that are too large, or that the real one lacks, and can choose the wrong order."], "values": {"plasma_frequency_eV": 1.47, "rms_fermi_velocity_1e5_m_per_s": 1.61, "resistivity_times_mean_free_path_1e-16_ohm_m2": 40.0, "lowest_plasma_frequency_eV": 1.01, "highest_plasma_frequency_eV": 1.92, "resistivity_times_mean_free_path_along_best_axis_1e-16_ohm_m2": 25.0, "resistivity_times_mean_free_path_along_worst_axis_1e-16_ohm_m2": 79.8}, "structure": {"cell": {"a": 3, "b": 10.427, "c": 8.077}, "sites": [["Ti", "4c", 0, 0.0599, 0.25], ["Ti", "8f", 0, 0.3677, 0.0594], ["Fe", "4c", 0, 0.7438, 0.25], ["N", "4a", 0, 0, 0]], "relaxed_in": "r²SCAN", "starting_structure": "a calculated one from the Open Quantum Materials Database"}, "ground_state": {"method": "r²SCAN", "program": "dft", "energy_above_hull_meV_per_atom": 84, "magnetic_order": "antiferromagnetic"}, "notes_on_the_results": {"notes": ["The plasma frequency is 1.92 eV along a, 1.34 along c and 1.01 along b, with a root mean square of 1.47. On their own k-mesh, these sums have 0.40 states per eV and atom at the Fermi level.", "The resistivity times λ is 25.0 × 10⁻¹⁶ Ω m² along a, 44.5 along c and 79.8 along b, with a harmonic mean of 40.0."]}, "run_times": {"this_property": ["r²SCAN single point with band energies, 11 runs (20 atoms, 384 k-points, spin-polarised): from 63 s (bands at 320 k-points) to 3.9 min (bands at 252 k-points) on 16 vCPUs, summing to 25 min.", "BoltzTraP2, band interpolation and Boltzmann transport, 4 runs (20 atoms, 22 bands): from 5 s (100 irreducible k-points) to 24 s (1,736 irreducible k-points) on 4 vCPUs (AMD EPYC), summing to 43 s.", "Together these used 6.6 vCPU-hours."]}}